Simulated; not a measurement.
{"material": "amorphous Sc₀.₉Al₀.₁O₁.₅ on monolayer WSe₂", "family": "amorphous insulators on monolayer channels", "design": {"channel": "WSe2", "host": "Sc", "guest": "Al", "share": 0.1, "nitrogen": 0}, "what": "one periodic stack of amorphous Sc₀.₉Al₀.₁O₁.₅ and monolayer WSe₂, with two interfaces", "formula": "Al5Sc45W12H8O79Se24", "method": "A stack is periodic, with one perfect trigonal prismatic sheet of 12 formula units between the two faces of a film of the insulator. The film was melted and quenched alone by the learned potential PET-MAD, with every mass set to 25 u, and four hydrogens on each face, which extra anions balance (two H₂O in an oxide). Restraints kept it within 21 Å, the anions apart, and each hydrogen on an anion near its face. That potential, with D3's dispersion, laid the sheet on the film and set the stack's height. Then r²SCAN+rVV10 relaxed its atoms for up to about eight steps at Γ, and r²SCAN at one other k-point lined up the sheet and the film's middle by the potentials at their atoms. The insulator's edges are medians over 6 cells of the glass alone, which PET-MAD quenched and r²SCAN relaxed. They are from PBE0 with 1/ε∞ of exact exchange, in one snapshot of PET-MAD's zero-point and 300 K vibrations. The sheet is cut from the 2H crystal, as r²SCAN+rVV10 relaxes that. Its edges are the free sheet's in HSE06, each moved as spin–orbit coupling moves r²SCAN's. The code is our DFT code, but for the crystal, the spin–orbit shifts and the glass's ε∞, which are VASP's.", "check_against_measurements": {"summary": "This method failed its check, against 20 barriers for holes by photoemission on MoS₂ and WS₂ of one or more layers. A change of insulator was 1.31 eV off (root mean square), where 0.5 was allowed and predicting no change gives 1.28. The values were 1.0 eV off, and the worst, one each of TiO₂ and ZnO, 2.5 eV. Three changes of channel on silica were 0.95 eV off, against 0.57. Six conduction edges by internal photoemission were from 0.4 eV too low to 1.4 eV too high. These figures are from before hydrogen was tethered to the anions in the melt. The channel's gap, which the barrier for electrons subtracts, is unchecked, as are the density, the permittivity and the bonds.", "properties": {}}, "caveats": ["The barriers rest on the dipoles of the film's faces, which the potential and the assumed amount of hydrogen set, and the standard errors leave that out. The potential feels no long-range field, and nothing keeps a film unpolarised. So a stack's barriers are for the film's middle, between faces whose own can differ by 2 eV. An insulator that is grown on a sheet may meet it quite differently, and its screening of the sheet's gap isn't included.", "A stack has a gap if r²SCAN gives it over 0.3 eV at its one k-point. The others are averaged in, and the mean is unsound if they are the majority.", "By our own rule, a cell is partly crystallised if its cations' strongest Bragg peak is over half a perfect crystal's. Glassy ones have 0.15 to 0.4 of it, and some lie between.", "The hybrid's gaps of these glasses can miss those of real films by about 2 eV either way. Silica's is 9.9 eV against a measured 8.9 (Afanas'ev and Stesmans, 2000).", "The quick quench leaves defects in some films, such as molecules of water, or silicon with under four anions."], "this_stack": {"electron_barrier_ev": 2.526, "hole_barrier_ev": 1.67, "r2scan_gap_at_one_k_point_ev": 2.245}, "mean_of_all_stacks": {"electron_barrier_ev": 2.127, "hole_barrier_ev": 2.07, "percent_with_a_gap": 100.0}, "partly_crystallised": false, "strongest_bragg_peak_of_the_cations": 0.273, "closest_pair_across_without_hydrogen": {"atoms": "Se–O", "angstrom": 2.81}, "hydrogens_on_no_anion": 0, "oxygens_with_two_or_more_hydrogens": 0, "quench_ps": 14.4, "structure_from_learned_potential": {"lattice_angstrom": [[11.424, 0.0, 0.0], [-5.712, 9.894, 0.0], [0.0, 0.0, 24.166]], "sites_fractional": [["W", 0.149, 0.6485, 0.0704], ["Se", 0.8144, 0.3138, 0.0016], ["Se", 0.8162, 0.3155, 0.1403], ["W", 0.317, 0.9817, 0.072], ["Se", 0.9817, 0.6487, 0.0021], ["Se", 0.9798, 0.6436, 0.139], ["W", 0.1486, 0.1507, 0.0714], ["Se", 0.8165, 0.8159, 0.0029], ["Se", 0.8151, 0.8152, 0.1409], ["W", 0.3184, 0.4853, 0.0709], ["Se", 0.9824, 0.1474, 0.002], ["Se", 0.9823, 0.1497, 0.1406], ["W", 0.4831, 0.8157, 0.0715], ["Se", 0.1496, 0.4819, 0.0018], ["Se", 0.1483, 0.4803, 0.1373], ["W", 0.4843, 0.3167, 0.0717], ["Se", 0.1486, 0.9811, 0.0041], ["Se", 0.1484, 0.9834, 0.1391], ["W", 0.6495, 0.6494, 0.0716], ["Se", 0.3177, 0.3179, 0.0037], ["Se", 0.3167, 0.3186, 0.1391], ["W", 0.816, 0.9823, 0.0719], ["Se", 0.4846, 0.6509, 0.0021], ["Se", 0.4831, 0.6499, 0.1407], ["W", 0.65, 0.1488, 0.0718], ["Se", 0.3166, 0.8163, 0.0023], ["Se", 0.3151, 0.8132, 0.1397], ["W", 0.814, 0.4796, 0.0705], ["Se", 0.4822, 0.1486, 0.0029], ["Se", 0.4836, 0.1489, 0.1408], ["W", 0.9801, 0.8133, 0.0722], ["Se", 0.6488, 0.4827, 0.002], ["Se", 0.6501, 0.4825, 0.1404], ["W", 0.9805, 0.3134, 0.0705], ["Se", 0.6498, 0.9823, 0.0027], ["Se", 0.6492, 0.9818, 0.1408], ["O", 0.2843, 0.4022, 0.6254], ["Sc", 0.0516, 0.6357, 0.6688], ["Sc", 0.5073, 0.6047, 0.5119], ["O", 0.437, 0.8361, 0.7958], ["Sc", 0.7879, 0.6974, 0.5908], ["O", 0.3936, 0.2091, 0.6958], ["O", 0.4909, 0.8199, 0.3615], ["O", 0.615, 0.105, 0.7435], ["Sc", 0.668, 0.4301, 0.4877], ["O", 0.1123, 0.8002, 0.2387], ["Sc", 0.9384, 0.1087, 0.3207], ["O", 0.1859, 0.6841, 0.4617], ["O", 0.8462, 0.1228, 0.6947], ["O", 0.1674, 0.6885, 0.735], ["O", 0.8294, 0.9401, 0.4752], ["O", 0.2617, 0.9845, 0.323], ["Sc", 0.6705, 0.1059, 0.6611], ["O", 0.7545, 0.3085, 0.6482], ["Sc", 0.8526, 0.0301, 0.5537], ["Sc", 0.177, 0.9995, 0.4004], ["Sc", 0.9926, 0.6087, 0.277], ["Al", 0.1511, 0.2276, 0.6141], ["Sc", 0.6697, 0.9303, 0.4257], ["Sc", 0.4586, 0.116, 0.2827], ["O", 0.3101, 0.5481, 0.5251], ["O", 0.5559, 0.089, 0.3487], ["O", 0.3518, 0.1959, 0.4043], ["O", 0.4724, 0.5443, 0.7022], ["O", 0.5549, 0.7352, 0.4499], ["Sc", 0.1981, 0.0531, 0.718], ["O", 0.8937, 0.5732, 0.7279], ["O", 0.4679, 0.4139, 0.8328], ["Sc", 0.1381, 0.9819, 0.2627], ["Sc", 0.7257, 0.4559, 0.6755], ["O", 0.6058, 0.3789, 0.7503], ["O", 0.2675, 0.1997, 0.569], ["Al", 0.3087, 0.8476, 0.4832], ["O", 0.6462, 0.0901, 0.4551], ["O", 0.7014, 0.6211, 0.5172], ["O", 0.3132, 0.1653, 0.2514], ["Sc", 0.4168, 0.1956, 0.6155], ["O", 0.204, 0.8633, 0.5332], ["O", 0.6192, 0.7328, 0.2891], ["Sc", 0.846, 0.2809, 0.4526], ["Sc", 0.4255, 0.3822, 0.7483], ["O", 0.9505, 0.8072, 0.5403], ["Al", 0.354, 0.2424, 0.8485], ["O", 0.8909, 0.5931, 0.4728], ["O", 0.8365, 0.4374, 0.8423], ["O", 0.0419, 0.4819, 0.5357], ["O", 0.2884, 0.5221, 0.3829], ["O", 0.4412, 0.9275, 0.2684], ["Sc", 0.6716, 0.4649, 0.8268], ["Sc", 0.8451, 0.7541, 0.4636], ["Sc", 0.1259, 0.9815, 0.5574], ["O", 0.1967, 0.692, 0.6075], ["Sc", 0.0261, 0.6356, 0.412], ["O", 0.9001, 0.595, 0.6064], ["O", 0.4687, 0.452, 0.3419], ["O", 0.6214, 0.3031, 0.2904], ["Sc", 0.6024, 0.9242, 0.7566], ["Sc", 0.5941, 0.1106, 0.5342], ["O", 0.9886, 0.8106, 0.3979], ["O", 0.7535, 0.3208, 0.521], ["O", 0.9307, 0.2033, 0.4998], ["O", 0.0023, 0.9011, 0.718], ["O", 0.1117, 0.1758, 0.6876], ["O", 0.4833, 0.1974, 0.5029], ["O", 0.1353, 0.6838, 0.3412], ["Sc", 0.3346, 0.8886, 0.6013], ["O", 0.7651, 0.9228, 0.356], ["Sc", 0.8339, 0.7319, 0.7442], ["Sc", 0.0121, 0.1295, 0.4454], ["O", 0.194, 0.3095, 0.4481], ["O", 0.5497, 0.8863, 0.6766], ["Sc", 0.5055, 0.6391, 0.3729], ["O", 0.8735, 0.1802, 0.3872], ["Sc", 0.505, 0.1484, 0.4192], ["Sc", 0.6114, 0.7494, 0.6677], ["Sc", 0.3333, 0.8502, 0.3427], ["Sc", 0.3272, 0.2479, 0.4856], ["O", 0.1529, 0.7201, 0.8356], ["Sc", 0.1839, 0.4914, 0.4622], ["Sc", 0.0317, 0.6583, 0.5401], ["O", 0.3012, 0.9726, 0.7601], ["O", 0.7378, 0.8502, 0.7337], ["Sc", 0.8876, 0.3321, 0.5845], ["Sc", 0.4791, 0.1501, 0.7594], ["O", 0.0853, 0.1012, 0.3723], ["Sc", 0.0173, 0.3013, 0.7018], ["O", 0.4833, 0.4321, 0.4803], ["Sc", 0.1108, 0.4654, 0.3336], ["O", 0.2501, 0.1649, 0.9038], ["Sc", 0.0091, 0.5429, 0.7872], ["O", 0.4868, 0.1951, 0.8474], ["O", 0.1179, 0.3022, 0.3129], ["O", 0.037, 0.2871, 0.6016], ["O", 0.5512, 0.3985, 0.6208], ["O", 0.1601, 0.571, 0.2585], ["Sc", 0.7534, 0.2449, 0.3238], ["Al", 0.2782, 0.8128, 0.781], ["O", 0.9176, 0.4229, 0.3083], ["O", 0.7356, 0.6464, 0.6724], ["Al", 0.4592, 0.4837, 0.6333], ["Sc", 0.6504, 0.4641, 0.3428], ["Sc", 0.9111, 0.9928, 0.6779], ["Sc", 0.6107, 0.9209, 0.2962], ["O", 0.0284, 0.3899, 0.7712], ["O", 0.0348, 0.4605, 0.6567], ["O", 0.4451, 0.904, 0.5291], ["O", 0.6755, 0.3518, 0.4084], ["O", 0.2773, 0.198, 0.7839], ["O", 0.8275, 0.6179, 0.3005], ["O", 0.7031, 0.6481, 0.3908], ["O", 0.332, 0.9421, 0.4224], ["Sc", 0.8304, 0.7855, 0.333], ["Sc", 0.1857, 0.5025, 0.593], ["O", 0.1346, 0.0531, 0.4775], ["Sc", 0.2696, 0.3215, 0.3668], ["O", 0.5432, 0.6354, 0.5957], ["O", 0.5035, 0.082, 0.6127], ["O", 0.7751, 0.8706, 0.615], ["O", 0.7688, 0.6506, 0.8163], ["O", 0.9605, 0.9503, 0.2811], ["O", 0.7435, 0.1085, 0.5816], ["O", 0.0137, 0.4489, 0.4145], ["O", 0.015, 0.053, 0.596], ["O", 0.773, 0.1078, 0.2797], ["O", 0.2353, 0.9871, 0.631], ["H", 0.1959, 0.8016, 0.2298], ["H", 0.1595, 0.5162, 0.228], ["H", 0.5859, 0.6703, 0.2585], ["H", 0.3337, 0.2389, 0.2264], ["H", 0.1556, 0.1317, 0.8985], ["H", 0.8263, 0.3489, 0.8463], ["H", 0.1627, 0.7402, 0.8743], ["H", 0.4788, 0.1261, 0.8725]]}, "structure_after_r2scan": {"lattice_angstrom": [[11.424, 0.0, 0.0], [-5.712, 9.894, 0.0], [0.0, 0.0, 24.166]], "sites_fractional": [["W", 0.1229, 0.6359, 0.0674], ["Se", 0.789, 0.3013, 0.9978], ["Se", 0.7906, 0.3016, 0.1368], ["W", 0.2908, 0.9688, 0.0682], ["Se", 0.9558, 0.6359, 0.9986], ["Se", 0.9547, 0.6313, 0.1371], ["W", 0.1236, 0.1378, 0.0675], ["Se", 0.791, 0.8017, 0.999], ["Se", 0.7888, 0.8016, 0.1379], ["W", 0.2917, 0.4717, 0.0674], ["Se", 0.9567, 0.1344, 0.9979], ["Se", 0.9567, 0.1363, 0.137], ["W", 0.4575, 0.8023, 0.0674], ["Se", 0.1235, 0.4694, 0.998], ["Se", 0.1217, 0.4671, 0.1348], ["W", 0.4569, 0.3023, 0.0678], ["Se", 0.1216, 0.967, 0.0002], ["Se", 0.1234, 0.9715, 0.1363], ["W", 0.6235, 0.6358, 0.0679], ["Se", 0.2911, 0.3056, 0.9992], ["Se", 0.2906, 0.3053, 0.1362], ["W", 0.791, 0.9686, 0.0679], ["Se", 0.4582, 0.6367, 0.9981], ["Se", 0.4575, 0.6368, 0.1372], ["W", 0.6243, 0.1354, 0.0677], ["Se", 0.2903, 0.8028, 0.9984], ["Se", 0.291, 0.8011, 0.1363], ["W", 0.7894, 0.4673, 0.0673], ["Se", 0.4567, 0.135, 0.9989], ["Se", 0.459, 0.1357, 0.1369], ["W", 0.9551, 0.8003, 0.0691], ["Se", 0.6231, 0.4687, 0.9983], ["Se", 0.6237, 0.4686, 0.1369], ["W", 0.9554, 0.3005, 0.0667], ["Se", 0.6245, 0.9688, 0.9985], ["Se", 0.6241, 0.9684, 0.137], ["O", 0.2899, 0.407, 0.6285], ["Sc", 0.0572, 0.636, 0.67], ["Sc", 0.5132, 0.6085, 0.5142], ["O", 0.4468, 0.8406, 0.7977], ["Sc", 0.7974, 0.703, 0.5925], ["O", 0.4017, 0.2163, 0.6953], ["O", 0.4964, 0.8256, 0.3647], ["O", 0.624, 0.1092, 0.7441], ["Sc", 0.6765, 0.4379, 0.4885], ["O", 0.1166, 0.8024, 0.2365], ["Sc", 0.9419, 0.1118, 0.3216], ["O", 0.1896, 0.6892, 0.4625], ["O", 0.8541, 0.1278, 0.6941], ["O", 0.1757, 0.689, 0.7357], ["O", 0.8371, 0.9462, 0.4773], ["O", 0.2645, 0.9864, 0.3236], ["Sc", 0.6775, 0.1097, 0.6618], ["O", 0.7597, 0.3127, 0.6488], ["Sc", 0.8627, 0.0394, 0.5556], ["Sc", 0.1816, 0.0044, 0.4013], ["Sc", 0.997, 0.6122, 0.2774], ["Al", 0.1584, 0.2322, 0.6159], ["Sc", 0.674, 0.9341, 0.4275], ["Sc", 0.4608, 0.1176, 0.2844], ["O", 0.3146, 0.5493, 0.5254], ["O", 0.5592, 0.0917, 0.3498], ["O", 0.3569, 0.2003, 0.4047], ["O", 0.4842, 0.5476, 0.7045], ["O", 0.5641, 0.739, 0.4517], ["Sc", 0.2074, 0.0545, 0.7169], ["O", 0.9017, 0.5771, 0.7292], ["O", 0.4787, 0.413, 0.8364], ["Sc", 0.1412, 0.9826, 0.2632], ["Sc", 0.7321, 0.4601, 0.6769], ["O", 0.6136, 0.3825, 0.7511], ["O", 0.2744, 0.2065, 0.5701], ["Al", 0.3138, 0.8522, 0.4839], ["O", 0.6508, 0.095, 0.4557], ["O", 0.7073, 0.6264, 0.5194], ["O", 0.3154, 0.1619, 0.2474], ["Sc", 0.4261, 0.2022, 0.6151], ["O", 0.2113, 0.8687, 0.5345], ["O", 0.621, 0.7352, 0.2925], ["Sc", 0.8493, 0.2874, 0.4522], ["Sc", 0.4345, 0.3857, 0.7511], ["O", 0.9582, 0.8114, 0.5411], ["Al", 0.3705, 0.2403, 0.8506], ["O", 0.8947, 0.5967, 0.4738], ["O", 0.8481, 0.4446, 0.8454], ["O", 0.0477, 0.4863, 0.536], ["O", 0.293, 0.5267, 0.3838], ["O", 0.4444, 0.9294, 0.2699], ["Sc", 0.6814, 0.4671, 0.8278], ["Sc", 0.849, 0.7601, 0.4654], ["Sc", 0.1329, 0.9869, 0.5583], ["O", 0.2026, 0.6951, 0.6083], ["Sc", 0.029, 0.6397, 0.4128], ["O", 0.9077, 0.599, 0.6075], ["O", 0.4738, 0.4564, 0.3431], ["O", 0.6226, 0.3051, 0.2918], ["Sc", 0.6117, 0.9295, 0.7578], ["Sc", 0.5999, 0.115, 0.5349], ["O", 0.9927, 0.8158, 0.3993], ["O", 0.7581, 0.3255, 0.5218], ["O", 0.9351, 0.2101, 0.4987], ["O", 0.0113, 0.9046, 0.7181], ["O", 0.1197, 0.1802, 0.6895], ["O", 0.4866, 0.2001, 0.5044], ["O", 0.138, 0.6873, 0.3414], ["Sc", 0.341, 0.8926, 0.6021], ["O", 0.772, 0.9277, 0.3585], ["Sc", 0.8426, 0.7367, 0.7456], ["Sc", 0.0184, 0.1339, 0.4468], ["O", 0.1996, 0.3142, 0.4488], ["O", 0.5577, 0.8908, 0.6781], ["Sc", 0.5107, 0.6424, 0.3752], ["O", 0.8744, 0.1891, 0.3851], ["Sc", 0.5104, 0.1528, 0.4205], ["Sc", 0.6194, 0.7535, 0.6691], ["Sc", 0.3369, 0.853, 0.3446], ["Sc", 0.3338, 0.254, 0.4866], ["O", 0.1644, 0.7285, 0.8361], ["Sc", 0.1875, 0.4944, 0.4629], ["Sc", 0.0393, 0.6634, 0.5409], ["O", 0.3119, 0.9734, 0.7569], ["O", 0.7472, 0.8559, 0.7349], ["Sc", 0.8934, 0.3369, 0.5849], ["Sc", 0.4865, 0.1542, 0.7587], ["O", 0.0888, 0.1054, 0.3736], ["Sc", 0.0247, 0.3053, 0.7031], ["O", 0.4909, 0.4379, 0.4801], ["Sc", 0.1153, 0.4695, 0.334], ["O", 0.2661, 0.1508, 0.9047], ["Sc", 0.0181, 0.5488, 0.7891], ["O", 0.5069, 0.1988, 0.8471], ["O", 0.1227, 0.3059, 0.3138], ["O", 0.0434, 0.2884, 0.5999], ["O", 0.5594, 0.4056, 0.621], ["O", 0.1657, 0.5748, 0.2579], ["Sc", 0.7586, 0.2468, 0.3241], ["Al", 0.2883, 0.8154, 0.7807], ["O", 0.9222, 0.426, 0.3074], ["O", 0.7452, 0.653, 0.6737], ["Al", 0.4651, 0.4875, 0.6356], ["Sc", 0.6555, 0.4668, 0.3438], ["Sc", 0.9184, 0.9964, 0.6791], ["Sc", 0.6135, 0.9231, 0.2983], ["O", 0.0315, 0.3929, 0.7723], ["O", 0.0392, 0.4606, 0.6561], ["O", 0.4508, 0.9077, 0.5293], ["O", 0.6821, 0.3554, 0.4096], ["O", 0.2955, 0.1962, 0.7858], ["O", 0.834, 0.622, 0.3024], ["O", 0.7089, 0.6501, 0.3927], ["O", 0.336, 0.9465, 0.4232], ["Sc", 0.8367, 0.7892, 0.3355], ["Sc", 0.1915, 0.5051, 0.5934], ["O", 0.141, 0.0589, 0.4784], ["Sc", 0.2745, 0.3264, 0.3679], ["O", 0.5463, 0.6391, 0.598], ["O", 0.5102, 0.0853, 0.6136], ["O", 0.7827, 0.8757, 0.6159], ["O", 0.7754, 0.6528, 0.8172], ["O", 0.9653, 0.9527, 0.2826], ["O", 0.7512, 0.1153, 0.582], ["O", 0.0185, 0.4548, 0.4143], ["O", 0.0233, 0.0566, 0.5983], ["O", 0.775, 0.1074, 0.2798], ["O", 0.2433, 0.9932, 0.6317], ["H", 0.2026, 0.8046, 0.2333], ["H", 0.1634, 0.5154, 0.2292], ["H", 0.584, 0.6679, 0.2637], ["H", 0.3356, 0.243, 0.2277], ["H", 0.1723, 0.0987, 0.8949], ["H", 0.8379, 0.3562, 0.85], ["H", 0.1827, 0.7451, 0.8749], ["H", 0.5043, 0.1299, 0.8709]]}, "definitions": "The barrier for holes is the channel's valence edge less the insulator's, and that for electrons is the insulator's conduction edge less the channel's. By our own rule, the glass's valence edge passes over one filled level for every 20 anions, which in oxides usually puts it 0.2 to 0.7 eV under the highest, and with nitrogen can put it further. Its conduction edge passes over up to as many empty levels that are spread over fewer than ten atoms.", "run_times": ["r²SCAN and HSE06 on the channel in our DFT code, 2 runs (3 to 12 atoms): 24 to 45 s each on 16 vCPUs (AMD EPYC, Intel Xeon).", "melt, quench and vibrations of the glass with PET-MAD, 6 runs (105 atoms): 1,690 to 1,758 s each on 4 vCPUs (AMD EPYC).", "r²SCAN relaxation of the glass in our DFT code, 6 runs (105 atoms): 90 to 302 s each on 16 vCPUs (AMD EPYC, Intel Xeon).", "levels of the glass in our DFT code, once with HSE06 and twice with dielectric-dependent PBE0, 6 runs (105 atoms): 228 to 776 s each on 16 vCPUs (AMD EPYC, Intel Xeon).", "melt and quench of the film with PET-MAD, 16 runs (137 atoms): 1,445 to 3,512 s each on 4 vCPUs (AMD EPYC).", "relaxation of the sheet on the film with PET-MAD and D3, 16 runs (173 atoms): 386 to 1,202 s each on 4 vCPUs (AMD EPYC).", "r²SCAN+rVV10 relaxation of the stack in our DFT code, 16 runs (173 atoms): 85 to 208 s each on 16 vCPUs (AMD EPYC, Intel Xeon)."]}